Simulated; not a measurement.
{"formula": "MgH2F6", "space_group": "C2/c", "property": "orbital make-up of the electronic states", "method": {"name": "r²SCAN, with Löwdin's projections of the states", "program": "our DFT code", "known_error": "In our tests on 61 crystals, our DFT code and VASP agreed within 0.05 eV on a centre and 1 point on a share nine times in ten, but another choice of orbitals often changes a share by 10 to 60% of itself, and typically moves a centre by 0.1 eV, or by 0.3 for an early metal's d and 0.7 for a metal's p."}, "notes": ["Our DFT code projects the states on free atoms' orbitals, made orthogonal by Löwdin's method, and our own script averages over energy, so counts and shares are approximate.", "A shell's centre is the mean energy of the middle 80% of its filled states, over all its element's atoms, and its marks are the means around their 10% and 90% points. Its count includes its share of the bonds, so a formally empty shell has one too.", "What a shell has below the lowest energy that is counted, as in the 2s bands of N, O and F, is left out, so its count can be short.", "Energies are from the valence-band top, and states are counted down to −12 eV. A shell may have gaps between its marks, so its centre is a mean and needn't be a level. Weight in a distant band can pull a mark far out, and the centre too.", "The shares of the highest filled and the lowest empty state are means over any states that are degenerate with them. Those within 0.3 eV can differ, since a flatter band nearby can outweigh that state.", "The rest of the states lies in shells that aren't named, such as most elements' outer s, or in no orbital, as between the atoms. Most metals' empty p shells aren't projected on, so their neighbours' counts and shares take in part of that weight.", "The remaining notes are on the crystal's structure and ground state.", "The gap of a halide in r²SCAN is typically 25 to 35% too narrow, by our tests."], "values": {"filled_shells": {"H 1s": {"electrons_per_atom": 0.3, "centre_eV": -5.44, "lower_mark_eV": -5.8, "upper_mark_eV": -4.5}, "F 2p": {"electrons_per_atom": 5.5, "centre_eV": -1.81, "lower_mark_eV": -5.4, "upper_mark_eV": -0.2}}, "shares_within_0.3_eV_of_the_valence_band_top_percent": {"F 2p": 100}, "shares_within_0.3_eV_of_the_conduction_band_bottom_percent": {"F 2p": 94, "the rest": 6}, "shares_of_the_highest_filled_state_percent": {"F 2p": 100}, "shares_of_the_lowest_empty_state_percent": {"F 2p": 93, "the rest": 7}}, "structure": {"cell": {"a": 8.209, "b": 8.605, "c": 5.611, "beta": 107.14}, "sites": [["Mg", "4e", 0, 0.0816, 0.25], ["H", "8f", 0.2389, 0.1864, 0.718], ["F", "8f", 0.0729, 0.4563, 0.5581], ["F", "8f", 0.1212, 0.0839, 0.616], ["F", "8f", 0.1727, 0.2304, 0.2064]], "relaxed_in": "r²SCAN", "starting_structure": "a calculated one from the Alexandria database"}, "ground_state": {"method": "r²SCAN", "program": "our DFT code", "energy_above_hull_meV_per_atom": 16, "magnetic_order": "none"}, "run_times": {"this_property": ["Our DFT code, r²SCAN single point with density of states (18 atoms, 5×5×5 k-mesh, 1,100-point k-mesh for the density of states): 33 s on 16 vCPUs (AMD EPYC)."]}}